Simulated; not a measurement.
{"formula": "BiSeI", "space_group": "P2_1/m", "property": "relaxed structure and formation energy", "method": {"name": "r²SCAN+rVV10", "program": "dft", "known_error": "On layered crystals in our tests, it missed measured formation enthalpies by 0.08 eV per atom and volumes by 1.9% on average. Its competing phases and elements may have used any of our builds. Put on one zero, their energies agreed within 0.13 meV per atom in nine of ten, but about one magnetic run in fifty ended in another state."}, "notes": ["A learned potential took the relaxation's first steps, and DFT finished it. No distortion of lower symmetry was looked for, except any that an order of spins or orbitals brings, so the crystal may be unstable against one.", "The values with spin–orbit coupling rest on a further run, with no atom moved. All the others leave it out. In our tests on four compounds of Pb, formation energies lay 0.12 eV per atom below measured enthalpies on average without the coupling, and 0.03 below with it.", "The hull is built from a list of measured and predicted phases of these elements, in the same method. Most of those were relaxed by a learned potential and then loosely by DFT, which in a few left the potential's cell as it was.", "Without spin–orbit coupling, which lowers free atoms of Tl, Pb, Bi and Po, the cohesive energy is too high.", "The formation energy is relative to rhombohedral Bi, trigonal Se and solid I₂.", "Without spin–orbit coupling, the gap in r²SCAN+rVV10 of a compound of Pb, Bi or Po can be far wider than the real one, as it is in PbTe and Bi₂Te₃.", "With spin–orbit coupling a gap in r²SCAN+rVV10 is usually too narrow, so it needn't be nearer the real one than the gap without."], "structure": {"cell": {"a": 7.513, "b": 4.218, "c": 6.795, "beta": 92.44}, "sites": [["Bi", "2e", 0.2214, 0.25, 0.0178], ["Se", "2e", 0.9223, 0.25, 0.7554], ["I", "2e", 0.6031, 0.25, 0.2804]], "relaxed_in": "r²SCAN+rVV10", "before_relaxation": {"source": "a calculated one from the Open Quantum Materials Database", "space_group": "P2_1/m", "cell": {"a": 7.566, "b": 4.274, "c": 7.634, "beta": 93.78}, "sites": [["Bi", "2e", 0.2235, 0.25, 0.0076], ["Se", "2e", 0.9089, 0.25, 0.7863], ["I", "2e", 0.6035, 0.25, 0.2572]]}}, "values": {"formation_energy_eV_per_atom": -0.484, "energy_above_hull_meV_per_atom": 8, "cohesive_energy_eV_per_atom": 2.72, "band_gap_eV": 1.59, "gap_is_direct": false, "least_direct_gap_eV": 1.78, "density_g_per_cm3": 6.4, "volume_Å3_per_atom": 35.85, "magnetic_order": "none", "formation_energy_with_spin_orbit_eV_per_atom": -0.389, "band_gap_with_spin_orbit_eV": 0.81, "least_direct_gap_with_spin_orbit_eV": 0.92, "dimensions_of_bonding": 2, "is_polar": false, "nearest_neighbours_Å": {"Bi–Se": 2.81, "Bi–I": 3.24}, "neighbours": {"Bi": "3 Se (1 at 2.81 and 2 at 2.85 Å) and 3 I (2 at 3.24 and 1 at 3.31 Å) [BiSe₃I₃ octahedron, angles 81 to 95°]", "Se": "3 Bi (1 at 2.81 and 2 at 2.85 Å)", "I": "3 Bi (2 at 3.24 and 1 at 3.31 Å)"}, "shortest_distances_of_other_pairs_Å": {"Bi–Bi": 3.94}, "lowest_mixture_of_other_formulas": [{"formula": "Bi3SeI7", "space_group": "P3m1", "share_of_atoms": 0.524, "formation_energy_eV_per_atom": -0.503, "structure_is_from": "Alexandria"}, {"formula": "Bi2Se3", "space_group": "R-3m", "share_of_atoms": 0.476, "formation_energy_eV_per_atom": -0.439, "structure_is_from": "the Materials Project"}], "energy_above_that_mixture_meV_per_atom": -12}, "measured": ["Measured on BiSeI (Pnma): band gap 1.31 eV (single crystal, optical measurement).", "Measured on BiSeI (Pnma): density 7.16 g/cm³ (298 K, X-ray).", "Measured on BiSeI (Pnma): formation enthalpy -103 kJ/mol (at 298 K, by electromotive force measurements).", "Measured on BiSeI (Pnma): formation enthalpy -103 kJ/mol, or -0.355 eV per atom (at 298 K, by electromotive force measurements).", "Measured on BiSeI (Pnma): formation enthalpy -102.4 kJ/mol (powder, 298 K, EMF with an ionic-liquid electrolyte).", "Measured on BiSeI (Pnma): optical gap 1.3 eV (light polarised E parallel to c).", "Measured on BiSeI (Pnma): smallest direct gap 1.39 eV (film, room-temperature photoluminescence peak).", "Measured on BiSeI (Pnma): volume 32.34 Å³/atom (293 K, diffraction)."], "notes_on_the_results": {"notes": ["Through its 3 Se and 3 I, Bi shares edges with 6 Bi.", "The strongest bonds, judged by their lengths, form layers, and the shortest contact between those is Se–I at 3.94 Å.", "The crystal lies 8 meV per atom above another structure of this formula, a measured one (COD 2010577) in space group Pnma. That structure has a formation energy of −0.492 eV per atom and 33.0 Å³ per atom, and is listed with 12 atoms in its primitive cell. On its own mesh of k-points, that structure's gap is 1.9 eV in r²SCAN+rVV10.", "No moments survive from a start with parallel spins.", "The band gap is indirect, from a point near k = (0.44, 0.11, 0) to the zone-boundary point k = (0, 0, 0.5). The least direct gap lies at the zone-boundary point k = (0, 0, 0.5). Here k is in the reciprocal axes of the conventional cell."]}, "run_times": {"relaxation_and_ground_state": ["The learned potential PET-MAD, first guess at the structure, which DFT may not use (6 atoms): 10 s on 4 vCPUs (AMD EPYC).", "r²SCAN+rVV10 single point, 2 runs (6 atoms): 8 s (32 k-points) and 17 s (48 k-points, spin-polarised) on 4 vCPUs (Intel Xeon).", "r²SCAN+rVV10 relaxation (6 atoms, 48 k-points, 10 steps): 39 s on 4 vCPUs (Intel Xeon).", "r²SCAN+rVV10 relaxation (6 atoms, 180 k-points, 4 steps): 6 s on 16 vCPUs (AMD EPYC).", "r²SCAN+rVV10 single point with band energies (6 atoms, 48 k-points, bands at 115 k-points): 9 s on 16 vCPUs (Intel Xeon).", "r²SCAN+rVV10 single point with band energies, 2 runs (6 atoms, 48 k-points): 11 s (bands at 19 k-points) and 13 s (bands at 25 k-points) on 4 vCPUs (Intel Xeon).", "r²SCAN+rVV10+SOC single point with band energies, 2 runs (6 atoms, 32 k-points): 4 s (bands at 14 k-points) and 4 s (with a search for the band edges over many further k-points) on 16 vCPUs (AMD EPYC).", "Together these used 13 vCPU-minutes."]}}